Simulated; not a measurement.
{"title": "AsH₃ forming from AsH₂ and a neighbouring AsH, on bare GaAs(110) (after 3 HBr)", "sort": "an anion's removal by a neighbour's proton", "process": "chemical etching, by neutral molecules or atoms in a vacuum, with no ions, light or solvent", "equation": "*AsH₂ + *AsH → *As + AsH₃(g)", "notation": "A star marks an atom that is bound to the rest of the solid, a dot a dangling bond, and (g) one molecule or atom in the gas.", "surface": "bare GaAs(110). The surface had already been through *Ga + *As + HBr(g) → *Ga–Br + *As–H. Then came *Ga + *AsH + HBr(g) → *Ga–Br + *AsH–H. Then came *Ga + *As + HBr(g) → *Ga–Br + *As–H. Each earlier step gave the lowest such product that a search found, whatever its barrier. Their halogens were then tried in other places nearby, which gave no form over 0.1 eV lower.", "series": [{"series": "An anion takes a neighbour's proton and leaves (the earlier steps: 3 × HBr)", "what_changes": "the surface and its site", "here": "bare GaAs(110); AsH₂"}], "method": {"slab": "The slab was cut from the bulk crystal, with 5 atomic layers and a bare, relaxed back. The lowest 2 are held. For this record DFT relaxed all but the 24 held atoms of the slab's 66 (Ga₃₀As₃₀H₃Br₃), in a periodic cell of 11.98 by 11.30 Å at 90° (1.35 nm²) that is 25 Å high. The cell's sides and the held atoms' places were set beforehand, with our DFT code, another plane-wave PAW code.", "dft": "Plane-wave PAW DFT in VASP 6.6.1, with a cutoff of 500 eV, a 2×2 mesh of k-points shifted from Γ by 0.5 and 0.5 of a step, Gaussian smearing of 0.01 eV and a dipole correction. Each gas is one molecule in a box, at the same cutoff. The PAW datasets are VASP's As_GW, As_d, Br_GW, Ga_d and H_GW, whose projectors are applied in real space on slabs. Of an element's two, the one with the d shell as valence is for its atoms in the bonds that the search named, those that leave, those bound to N, O or F before the step, and a gas's. Structures were converged on r²SCAN+rVV10's own forces, to 0.045 eV/Å unless a doubt says otherwise, by our optimiser, in which a learned potential only chooses the next point. Each energy is then a single point from a fresh start, with its total moment held at a whole number. Where a closed shell on a slab had orbitals that polarise easily, or a narrow gap, a start with opposed moments was tried too, and a triplet if that won, if the gap was narrow or, in r²SCAN+rVV10, if one atom had filled and empty levels close together. A molecule with a small gap was tried at other total moments. Other methods began from r²SCAN+rVV10's moments, and on a slab kept an open shell's total. The lowest state is given, and that search can miss a lower one. The values in HSE06-D3(BJ), rev-vdW-DF2 and RPBE are such single points on r²SCAN+rVV10's structures, and not those methods' own minima or saddles. RPBE has no dispersion term, so can put a state that dispersion binds, as it does a large adsorbed molecule, far too high. Short launches in RPBE start each run, seed its spins, and print the charges of r²SCAN+rVV10's orbitals, which they then hold still. Their energies and forces, of which VASP can warn, aren't used. HSE06's exact exchange is on VASP's coarser grid (PRECFOCK = Fast), which by an estimate puts about 1% of such cases off by 0.02 to 0.05 eV, or over 10% of a small value.", "search": "Paths were searched with the potential PET-MAD (PET-MAD-S 1.6, learned from r²SCAN without spin), with D3(BJ) added. From 1 choice of reacting atoms it relaxed 96 poses with the bonds half made, tried to climb from 2 of them to saddles, and drove the bonds from 10 other starts, and found 12 paths, repeats included. 3 of the lowest paths were then tried in DFT. The record gives the lowest, preferring those without side reactions. Each saddle has a negative curvature in DFT, and was followed down on both sides. A lower path, or another reaction altogether, may exist. Beside those counts, a second search from 23 new starts, with another learned potential, offered DFT one further path. The path that is given came from it. The lowest product was also sought by a second search, from new starts.", "zero_point_terms": "They are harmonic, from the vibrations of 12 atoms at and around the reacting bonds, with all the others held. DFT's are from central differences of 0.03 Å, which soften the turning of an X–H, so that a free H₂'s or HF's reads up to about 200i cm⁻¹. "}, "known_errors": ["This sort of step hasn't been checked against measurements. Where 17 saddles from the same search were set against experiments, mostly for small molecules on silicon and metals, r²SCAN+rVV10's energy from the gas was off by 0.38 eV on average (70% of their mean size), and too low in 16. These checks, and any counts of repeated searches, are from calculations in our DFT code, another code. The quickest 26 of 28 steps that were searched afresh in both codes had the same sort of outcome, though in one a search found only a part of the path. Their r²SCAN+rVV10 barriers and other energies differed by a mean 0.018 eV (under 2%), and by at most 0.05 eV but for two reaction energies (0.13 and 0.28 eV), whose searches probably found different products. The other 2 weren't compared.", "In a random 44 steps with a whole barrier, a harder search from another seed moved that by a mean 0.04 eV (3%), and lowered no highest saddle by over 0.05 eV, but in two it found only a barrier 0.3 or 0.5 eV (5 or 48%) higher. Of eight with a partial or stray path, it lowered one by 1.05 eV (75% of those barriers' mean). Of 11 with no barrier, it gave a saddle in one. ", "Energies are electronic ones, extrapolated to no smearing, with no zero-point, thermal or entropy terms and no spin–orbit coupling. They hold for this slab and coverage, and the slab's size wasn't varied for this case.", "A surface that earlier steps prepared may not be in its lowest form. "], "reacting_bonds": {"mechanism_searched": "A proton moves from AsH to AsH₂, which leaves as AsH₃.", "site_and_mechanism": "directly", "bonds_to_form": ["As55–H66"], "bonds_to_break": ["As56–H66"], "bonds_free_to_break_or_stay": ["As55–Ga51"]}, "outcome": "One saddle was found on the path. The step's largest rise is from the surface before the step to the products apart. ", "values": [{"quantity": "barrier", "definition": "The energy of the saddle less that of the surface before the step.", "eV": {"r²SCAN+rVV10": 0.53, "HSE06-D3(BJ)": 0.56, "rev-vdW-DF2": 0.52, "RPBE": 0.59}, "agreement": "The slab's 3 methods with dispersion span 0.04 eV, or 8% of r²SCAN+rVV10's value.", "zero_point_term_to_add_eV": {"r²SCAN+rVV10": -0.07}}, {"quantity": "reverse barrier", "definition": "The energy of the saddle less that of the path's end.", "eV": {"r²SCAN+rVV10": 0.16, "HSE06-D3(BJ)": 0.2, "rev-vdW-DF2": 0.17, "RPBE": 0.23}, "agreement": "The slab's 3 methods with dispersion span 0.04 eV, or 25% of r²SCAN+rVV10's value.", "zero_point_term_to_add_eV": {"r²SCAN+rVV10": -0.1}}, {"quantity": "largest rise", "definition": "Each method's own largest rise from one state to a later one, between the reactants and the products, among the states that it calculated. In r²SCAN+rVV10 it's from the surface before the step to the products apart. In r²SCAN+rVV10 its surface after the step lies 0.45 eV above the lowest product found, so a better way to the gas may need up to that much less.", "eV": {"r²SCAN+rVV10": 1.4, "HSE06-D3(BJ)": 1.59, "rev-vdW-DF2": 1.18, "RPBE": 0.63}, "agreement": "The slab's 3 methods with dispersion span 0.41 eV, or 29% of r²SCAN+rVV10's value.", "zero_point_term_to_add_eV": {"r²SCAN+rVV10": -0.04}}, {"quantity": "reaction energy", "definition": "The energy of the products apart less that of the surface before the step. It's negative where the step releases energy. The surface after was relaxed from this path's end, and may not be in its lowest form.", "eV": {"r²SCAN+rVV10": 1.4, "HSE06-D3(BJ)": 1.59, "rev-vdW-DF2": 1.18, "RPBE": 0.63}, "agreement": "The slab's 3 methods with dispersion agree on the sign, and span 0.41 eV, or 29% of r²SCAN+rVV10's value. RPBE, without dispersion, has the same sign as r²SCAN+rVV10.", "zero_point_term_to_add_eV": {"r²SCAN+rVV10": -0.04}}, {"quantity": "reaction energy to the lowest product found", "definition": "The same equation's energy, to the lowest product of a separate search over sites and conformers, which a learned potential proposed and DFT relaxed. No path to that product was calculated. This case's series take this value. Its route or site: directly. In it Ga51 is bonded to Br65, As57, As45 and Br63; As56 is bonded to Ga52, Ga50 and Ga39. The lowest product also has Ga51–Br65 formed, and Ga52–Br65 parted, which its energy includes.", "eV": {"r²SCAN+rVV10": 0.96, "HSE06-D3(BJ)": 1.14, "rev-vdW-DF2": 0.81, "RPBE": 0.28}, "agreement": "The slab's 3 methods with dispersion agree on the sign, and span 0.33 eV, or 34% of r²SCAN+rVV10's value. RPBE, without dispersion, has the same sign as r²SCAN+rVV10."}, {"quantity": "reaction energy before anything leaves", "definition": "The energy of the path's end less that of the surface before the step.", "eV": {"r²SCAN+rVV10": 0.37, "HSE06-D3(BJ)": 0.37, "rev-vdW-DF2": 0.35, "RPBE": 0.36}, "agreement": "The slab's 3 methods with dispersion agree on the sign, and span 0.02 eV, or 5% of r²SCAN+rVV10's value. RPBE, without dispersion, has the same sign as r²SCAN+rVV10.", "zero_point_term_to_add_eV": {"r²SCAN+rVV10": 0.02}}, {"quantity": "desorption energy of what leaves", "definition": "The energy of the products apart less that of the path's end. It includes the surface's relaxation afterwards, and no barrier to it was searched for. In r²SCAN+rVV10 its surface after the step lies 0.45 eV above the lowest product found, so a better way to the gas may need up to that much less.", "eV": {"r²SCAN+rVV10": 1.03, "HSE06-D3(BJ)": 1.22, "rev-vdW-DF2": 0.84, "RPBE": 0.27}, "agreement": "The slab's 3 methods with dispersion agree on the sign, and span 0.38 eV, or 37% of r²SCAN+rVV10's value. RPBE, without dispersion, has the same sign as r²SCAN+rVV10.", "zero_point_term_to_add_eV": {"r²SCAN+rVV10": -0.07}}], "rate_constants": {"about": "log₁₀ of rates in s⁻¹ over one saddle at one site, by harmonic transition-state theory. Each takes its method's energies, and r²SCAN+rVV10's quantum vibrations of the atoms that the zero-point terms cover, with those under 50 cm⁻¹ raised to that. The spread is that of the methods with dispersion. It isn't the whole error, since tunnelling, other paths, anharmonic motion and the other atoms' entropy are left out. None is given where a barrier is too low for the theory, or from a molecule that the method binds by under 3kT. They haven't been checked against measurements, and aren't rates of growth or etching.", "tables": [{"of": "From the surface before the step over the saddle. The products lie above this saddle, so the whole step can be far slower.", "rates": [{"celsius": 25, "log10_per_second": {"r²SCAN+rVV10": 4.5, "HSE06-D3(BJ)": 4.0, "rev-vdW-DF2": 4.7, "RPBE": 3.5}, "spread_in_decades": 0.7}, {"celsius": 250, "log10_per_second": {"r²SCAN+rVV10": 7.9, "HSE06-D3(BJ)": 7.6, "rev-vdW-DF2": 8.0, "RPBE": 7.3}, "spread_in_decades": 0.4}, {"celsius": 600, "log10_per_second": {"r²SCAN+rVV10": 9.7, "HSE06-D3(BJ)": 9.6, "rev-vdW-DF2": 9.8, "RPBE": 9.4}, "spread_in_decades": 0.2}]}, {"of": "Backwards from the path's end over the saddle.", "rates": [{"celsius": 25, "log10_per_second": {"r²SCAN+rVV10": 10.8, "HSE06-D3(BJ)": 10.3, "rev-vdW-DF2": 10.7, "RPBE": 9.6}, "spread_in_decades": 0.5}, {"celsius": 250, "log10_per_second": {"r²SCAN+rVV10": 11.4, "HSE06-D3(BJ)": 11.1, "rev-vdW-DF2": 11.3, "RPBE": 10.7}, "spread_in_decades": 0.3}, {"celsius": 600, "log10_per_second": {"r²SCAN+rVV10": 11.7, "HSE06-D3(BJ)": 11.5, "rev-vdW-DF2": 11.7, "RPBE": null}, "spread_in_decades": 0.2}]}]}, "states": {"about": "All of these are r²SCAN+rVV10's, unless a key names another method. An atom's number is its place in the cell, and a bonded neighbour is any atom within about 1.3 times the sum of the covalent radii, which at a saddle can be a mere contact. Energies count from the surface before the step, with any arriving gas far away. An imaginary wavenumber is from DFT's curvature along a direction that the optimiser's model gave, so its size is roughly a lower limit. Stiff vibrations are the harmonic ones above 1300 cm⁻¹, of the atoms around the reacting bonds alone. A slab's gap and edges are those of the whole thin slab at its k-points, surface states and underside included, so they aren't the material's own. Those points omit Γ, so they can overstate even the slab's gap, and serve only to compare states. Where a molecule has no bound empty level, its LUMO is a state of its box. The dipole is the whole cell's, and is positive where its positive end is on top. Bader's charges are from VASP's smooth valence density, in basins that critic2 found, and in tests lay up to 0.23 e from those of our DFT code (about 6% of Si's, and 10% of H's). ", "in_order": [{"state": "the surface before the step", "is": "a minimum", "energy_eV": 0.0, "lengths_Å": {"As55–H66": 3.07, "As56–H66": 1.51, "As55–Ga51": 2.44}, "stiff_vibrations_per_cm": [2141, 2161, 2206], "bonded_neighbours_Å": {"Ga51": "As57 2.42, As55 2.44, As45 2.45, Br63 2.85", "As55": "H64 1.52, H62 1.53, Ga51 2.44", "As56": "H66 1.51, Ga50 2.42, Ga39 2.45, Ga52 2.50", "H66": "As56 1.51"}, "bader_charges_e": {"Ga51": 0.71, "As55": 0.31, "As56": -0.28, "H66": -0.15}, "gap_eV": {"r²SCAN+rVV10": 1.74, "HSE06-D3(BJ)": 2.11}, "band_edges_from_the_vacuum_eV": {"r²SCAN+rVV10": {"highest_filled": -6.05, "lowest_empty": -4.3}, "HSE06-D3(BJ)": {"highest_filled": -6.25, "lowest_empty": -4.14}}, "dipole_e_Å": -0.38}, {"state": "the path's start", "is": "a minimum", "energy_eV": 0.0, "lengths_Å": {"As55–H66": 3.07, "As56–H66": 1.51, "As55–Ga51": 2.44}}, {"state": "the saddle", "is": "a saddle", "energy_eV": 0.53, "lengths_Å": {"As55–H66": 1.76, "As56–H66": 1.85, "As55–Ga51": 2.47}, "angles_deg": {"As56–H66–As55": 157, "Ga51–As55–H66": 112}, "imaginary_wavenumber_per_cm": 565, "stiff_vibrations_per_cm": [2212, 2244], "bonded_neighbours_Å": {"Ga51": "As57 2.41, As45 2.42, As55 2.47, Br63 2.71", "As55": "H64 1.50, H62 1.51, H66 1.76, Ga51 2.47", "As56": "H66 1.85, Ga50 2.41, Ga39 2.44, Ga52 2.46", "H66": "As55 1.76, As56 1.85"}, "bader_charges_e": {"Ga51": 0.76, "As55": 0.4, "As56": -0.57, "H66": 0.05}, "gap_eV": {"r²SCAN+rVV10": 1.71, "HSE06-D3(BJ)": 2.07}, "dipole_e_Å": -0.19}, {"state": "the path's end", "is": "a minimum", "energy_eV": 0.37, "lengths_Å": {"As55–H66": 1.5, "As56–H66": 2.77, "As55–Ga51": 2.56}, "stiff_vibrations_per_cm": [2200, 2263, 2279], "bonded_neighbours_Å": {"Ga51": "As57 2.39, As45 2.40, As55 2.56, Br63 2.64", "As55": "H64 1.50, H62 1.50, H66 1.50, Ga51 2.56", "As56": "Ga50 2.39, Ga39 2.42, Ga52 2.45", "H66": "As55 1.50"}, "bader_charges_e": {"Ga51": 0.77, "As55": 0.71, "As56": -0.6, "H66": -0.14}, "gap_eV": {"r²SCAN+rVV10": 1.67, "HSE06-D3(BJ)": 2.04}, "dipole_e_Å": -0.04}, {"state": "the surface after the step", "is": "a minimum", "bonded_neighbours_Å": {"Ga51": "As57 2.35, As45 2.36, Br63 2.56", "As56": "Ga50 2.39, Ga39 2.42, Ga52 2.45"}, "bader_charges_e": {"Ga51": 0.74, "As56": -0.53}, "gap_eV": {"r²SCAN+rVV10": 1.6, "HSE06-D3(BJ)": 1.98}, "band_edges_from_the_vacuum_eV": {"r²SCAN+rVV10": {"highest_filled": -6.06, "lowest_empty": -4.46}, "HSE06-D3(BJ)": {"highest_filled": -6.28, "lowest_empty": -4.3}}, "dipole_e_Å": -0.49}, {"state": "the leaving gas", "is": "a molecule of AsH₃", "lengths_Å": {"As55–H66": 1.52}, "stiff_vibrations_per_cm": [2181, 2198, 2200], "bonded_neighbours_Å": {"As55": "H62 1.52, H64 1.52, H66 1.52", "H66": "As55 1.52"}, "bader_charges_e": {"As55": 0.73, "H66": -0.24}, "homo_lumo_gap_eV": {"r²SCAN+rVV10": 6.76, "HSE06-D3(BJ)": 6.84}}]}, "structures": {"about": "Positions in Å of the reacting groups and the atoms that hold them, with the vacuum along +z. The minima and saddles are r²SCAN+rVV10's. The slab is periodic in its plane, so two bonded atoms may be printed a cell apart.", "the path's start": "Ga39 6.02 -2.78 12.23; As45 8.02 -1.39 12.26; Ga50 3.82 -5.31 13.81; Ga51 8.34 -0.12 14.33; Ga52 8.16 -5.60 14.28; As55 7.85 -1.36 16.37; As56 6.01 -4.33 14.13; As57 10.01 1.63 14.49; H62 9.32 -1.16 16.75; Br63 5.98 1.44 14.15; H64 7.46 -0.05 17.06; H66 5.84 -3.42 15.31", "the saddle": "Ga39 6.01 -2.86 12.30; As45 8.00 -1.43 12.20; Ga50 3.92 -5.23 13.89; Ga51 8.29 -0.02 14.15; Ga52 8.06 -5.56 14.23; As55 7.57 -1.46 16.04; As56 6.03 -4.17 14.36; As57 10.00 1.62 14.52; H62 8.87 -1.92 16.65; Br63 6.00 1.43 14.15; H64 7.06 -0.60 17.16; H66 6.60 -2.83 15.50", "the path's end": "Ga39 5.97 -2.92 12.37; As45 7.97 -1.47 12.19; Ga50 3.99 -5.23 13.87; Ga51 8.31 0.07 13.99; Ga52 7.98 -5.51 14.22; As55 7.91 -1.08 16.24; As56 6.00 -4.09 14.49; As57 10.03 1.65 14.50; H62 9.20 -1.45 16.91; Br63 6.05 1.43 14.12; H64 7.28 -0.23 17.30; H66 7.13 -2.37 16.34"}, "run_times": ["search for the lowest product with the learned potential PET-MAD and D3(BJ), 4 runs (62 to 66 atoms): 66 to 160 s each on 16 vCPUs (AMD EPYC, Intel Xeon).", "r²SCAN+rVV10 relaxation in VASP, with the learned potential PET-MAD choosing the steps, 16 runs (60 to 66 atoms): 400 to 2,213 s each on 32 vCPUs (AMD EPYC, Intel Xeon).", "r²SCAN+rVV10 single point in VASP, after a rough start in RPBE, 20 runs (60 to 66 atoms): 331 to 2,264 s each on 32 vCPUs (AMD EPYC, Intel Xeon).", "r²SCAN+rVV10 relaxation of a molecule in VASP, with the learned potential PET-MAD choosing the steps, 3 runs (2 to 4 atoms): 61 to 141 s each on 8 vCPUs (AMD EPYC).", "r²SCAN+rVV10 single point of a molecule in VASP, after a rough start in RPBE, 3 runs (2 to 4 atoms): 95 to 115 s each on 8 vCPUs (AMD EPYC).", "relaxations with the learned potential PET-MAD and D3(BJ), 3 runs (62 to 66 atoms): 68 to 179 s each on 8 vCPUs (AMD EPYC, Intel Xeon).", "search for the step's paths with the learned potential PET-MAD and D3(BJ) (66 atoms): 281 s on 16 vCPUs (AMD EPYC).", "starts for a second search with the learned potential PET-MAD and D3(BJ) (66 atoms): 155 s on 8 vCPUs (AMD EPYC).", "searches for saddles and their ends with a learned potential, and not DFT (66 atoms): 3 s on one shared H100.", "single points on a second search's paths with the learned potential PET-MAD and D3(BJ) (66 atoms): 35 s on 4 vCPUs (AMD EPYC).", "r²SCAN+rVV10 search for saddles and their ends in VASP, with the learned potential PET-MAD choosing the steps (66 atoms): 21,094 s on 32 vCPUs (AMD EPYC).", "first guesses at the step's saddles with the learned potential PET-MAD and D3(BJ) (66 atoms): 100 s on 16 vCPUs (AMD EPYC).", "relaxations with a learned potential, and not DFT (62 atoms): 3 s on one shared H100.", "checks of the proposed structures with the learned potential PET-MAD and D3(BJ) (66 atoms): 28 s on 8 vCPUs (Intel Xeon).", "rev-vdW-DF2 single point in VASP, after a rough start in RPBE, 5 runs (62 to 66 atoms): 297 to 798 s each on 32 vCPUs (AMD EPYC, Intel Xeon).", "RPBE single point in VASP, after a rough start in RPBE, 5 runs (62 to 66 atoms): 159 to 451 s each on 32 vCPUs (AMD EPYC).", "HSE06-D3(BJ) single point in VASP, after a rough start in RPBE, 5 runs (62 to 66 atoms): 2,157 to 2,717 s each on 32 vCPUs (AMD EPYC, Intel Xeon).", "rev-vdW-DF2 single point of a molecule in VASP, after a rough start in RPBE (4 atoms): 37 s on 8 vCPUs (Intel Xeon).", "RPBE single point of a molecule in VASP, after a rough start in RPBE (4 atoms): 18 s on 8 vCPUs (Intel Xeon).", "HSE06-D3(BJ) single point of a molecule in VASP, after a rough start in RPBE (4 atoms): 23 s on 8 vCPUs (Intel Xeon).", "r²SCAN+rVV10 force constants by finite differences in VASP, 4 runs (62 to 66 atoms): 8,178 to 14,357 s each on 32 vCPUs (AMD EPYC, Intel Xeon).", "r²SCAN+rVV10 force constants by finite differences in VASP (4 atoms): 602 s on 8 vCPUs (Intel Xeon)."]}